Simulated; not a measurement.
{"material": "Ta(110) on MoSi₂(001) (molybdenum disilicide structure)", "family": "metal films on ceramics with which they would react", "design": {"metal": "Ta(110)", "substrate": "MoSi2(001)"}, "interface": "Ta(110) on MoSi₂(001) (molybdenum disilicide structure)", "metal_structure": "bcc", "model": "A clean film on a clean face, at 0 K. It is strained to a common cell with at least six of its atoms to a layer, and never to a smaller one or a multiple of that, even where the two lattices match, so it usually meets the face at many different sites. The work of adhesion is the work to part them, or twice the metal's surface energy if that is less. The contact angle follows from it by the Young–Dupré equation.", "method": "r²SCAN+rVV10 with PAW at 450 eV, in the DFT code. The learned potential PET-MAD searched for the face's reconstruction and the film's placing, and DFT relaxed the lowest that it found, with the ceramic's lower half held and the film's outer layers rigid. There is no dipole correction. Each material's crystal and surface energy, and an insulator's band edges, were calculated once beforehand, and aren't among this design's timed runs.", "check_against_measurements": {"summary": "This method failed its check. On 45 pairs that would react, changes in the work of adhesion were 1.3 J/m² from those of liquid drops, mostly read at second hand, where 0.45 was allowed and predicting none gives 0.94. Under half of the large changes had the right sign. The drops' works were divided by 0.78, for temperature. A real drop lies on the products of its reaction, while this film lies on the unreacted crystal. The angle was not scored, and the height and any barrier are unchecked.", "properties": {}}, "work_of_adhesion_J_per_m2": 4.57, "work_to_part_J_per_m2": 4.57, "work_to_part_before_sides_relax_J_per_m2": 5.17, "work_to_part_by_PET_MAD_J_per_m2": 3.75, "given_back_as_sides_relax_J_per_m2": {"film": 0.22, "ceramic": 0.38}, "contact_angle_degrees": 53, "metal_surface_energy_J_per_m2": 2.86, "ceramic_surface_energy_mean_of_both_faces_J_per_m2": 2.74, "first_layer_above_highest_ceramic_atom_angstrom": 1.91, "first_layer_to_nearest_ceramic_atom": {"Ta–Si": {"least_angstrom": 2.39, "mean_angstrom": 2.52, "film_atoms": 12, "film_atoms_near_the_least": 12, "near_means_within_angstrom": 0.35}, "Ta–Mo": {"least_angstrom": 3.32, "mean_angstrom": 3.47, "film_atoms": 12, "film_atoms_near_the_least": 12, "near_means_within_angstrom": 0.35}}, "in_the_top_angstrom_of_a_cell_of_the_bare_face": "1 Si", "area_angstrom2": 92.0, "film_principal_strains": [0.0061, -0.0079], "angle_as_laid_between_film_shortest_in_plane_bond_and_face_shortest_repeat_degrees": 21.8, "k_mesh": [4, 2, 1], "crystals": ["MoSi₂ is indexed in I4/mmm, with a = 3.197 Å, c = 7.811 Å, as DFT relaxed it. It started from the Crystallography Open Database's entry 1010282, which PET-MAD relaxed first."], "structure_relaxed_by_PET_MAD": {"cell_angstrom": [[3.197, 6.393, 0.0], [-12.787, 3.197, 0.0], [0.0, 0.0, 30.337]], "elements": ["Si", "Si", "Si", "Si", "Si", "Si", "Si", "Si", "Si", "Mo", "Mo", "Mo", "Mo", "Mo", "Mo", "Mo", "Mo", "Mo", "Si", "Si", "Si", "Si", "Si", "Si", "Si", "Si", "Si", "Si", "Si", "Si", "Si", "Si", "Si", "Si", "Si", "Si", "Mo", "Mo", "Mo", "Mo", "Mo", "Mo", "Mo", "Mo", "Mo", "Si", "Si", "Si", "Si", "Si", "Si", "Si", "Si", "Si", "Si", "Si", "Si", "Si", "Si", "Si", "Si", "Si", "Si", "Mo", "Mo", "Mo", "Mo", "Mo", "Mo", "Mo", "Mo", "Mo", "Si", "Si", "Si", "Si", "Si", "Si", "Si", "Si", "Si", "Ta", "Ta", "Ta", "Ta", "Ta", "Ta", "Ta", "Ta", "Ta", "Ta", "Ta", "Ta", "Ta", "Ta", "Ta", "Ta", "Ta", "Ta", "Ta", "Ta", "Ta", "Ta", "Ta", "Ta", "Ta", "Ta", "Ta", "Ta", "Ta", "Ta", "Ta", "Ta", "Ta", "Ta", "Ta", "Ta", "Ta", "Ta", "Ta", "Ta", "Ta", "Ta", "Ta", "Ta", "Ta", "Ta", "Ta", "Ta"], "positions_angstrom": [[-7.992, 4.795, 5.5], [-7.992, 7.992, 5.5], [-4.795, 4.795, 5.5], [-4.795, 7.992, 5.5], [-1.598, 4.795, 5.5], [-4.795, 1.599, 5.5], [-11.188, 4.795, 5.5], [1.598, 4.795, 5.5], [-1.598, 1.599, 5.5], [-9.59, 3.197, 6.724], [-9.59, 6.394, 6.724], [-6.393, 3.197, 6.724], [-6.393, 6.394, 6.724], [-3.197, 3.197, 6.724], [-3.197, 6.394, 6.724], [0.0, 0.0, 6.724], [0.0, 3.197, 6.724], [0.0, 6.394, 6.724], [-7.992, 4.795, 8.0], [-7.992, 7.992, 8.0], [-4.795, 4.795, 8.0], [-4.795, 7.992, 8.0], [-1.598, 4.795, 8.0], [-4.795, 1.599, 8.0], [-11.188, 4.795, 8.0], [1.599, 4.795, 8.0], [-1.598, 1.599, 8.0], [-9.59, 3.197, 9.302], [-9.59, 6.394, 9.302], [-6.393, 3.197, 9.302], [-6.393, 6.394, 9.302], [-3.196, 3.197, 9.302], [-3.196, 6.394, 9.302], [0.0, 0.0, 9.302], [0.0, 3.197, 9.302], [0.0, 6.394, 9.302], [-7.992, 4.795, 10.603], [-7.992, 7.992, 10.603], [-4.795, 4.795, 10.603], [-4.795, 7.992, 10.603], [-1.598, 4.795, 10.603], [-4.795, 1.598, 10.603], [-11.188, 4.795, 10.603], [1.598, 4.795, 10.603], [-1.598, 1.598, 10.603], [-9.587, 3.209, 11.921], [-9.602, 6.395, 11.929], [-6.402, 3.201, 11.855], [-6.398, 6.408, 11.903], [-3.186, 3.196, 11.848], [-3.198, 6.399, 11.871], [-12.782, 3.191, 11.926], [0.001, 3.187, 11.91], [0.005, 6.382, 11.901], [-7.988, 4.841, 13.231], [-7.991, 7.995, 13.266], [-4.78, 4.839, 13.136], [-4.819, 8.001, 13.225], [-1.571, 4.805, 13.203], [-4.802, 1.563, 13.14], [-11.201, 4.781, 13.28], [1.598, 4.8, 13.278], [-1.605, 1.54, 13.222], [-9.582, 3.213, 14.533], [-9.572, 6.38, 14.559], [-6.379, 3.234, 14.324], [-6.339, 6.397, 14.531], [-3.195, 3.172, 14.306], [-3.195, 6.395, 14.417], [-12.819, 3.197, 14.607], [-0.026, 3.179, 14.478], [-0.055, 6.394, 14.548], [-7.864, 4.629, 15.754], [-7.889, 7.94, 15.742], [-4.746, 4.526, 15.637], [-4.241, 8.044, 15.853], [-2.079, 4.744, 15.807], [-4.782, 1.914, 15.65], [-11.175, 4.84, 15.801], [1.381, 4.759, 15.785], [-1.696, 1.805, 15.742], [-6.31, 3.602, 17.655], [-5.501, 8.261, 17.895], [-7.476, 6.321, 17.763], [-9.521, 4.507, 17.764], [-8.465, 9.127, 17.868], [-10.444, 7.1, 17.912], [-12.736, 5.285, 17.749], [-11.544, 9.782, 17.741], [-13.554, 7.892, 17.838], [-15.954, 6.12, 17.653], [-14.794, 10.442, 17.823], [-4.279, 5.688, 17.768], [-4.727, 3.267, 20.054], [-3.664, 7.797, 20.12], [-5.801, 5.938, 20.123], [-7.906, 4.065, 20.098], [-6.877, 8.619, 20.187], [-8.969, 6.74, 20.175], [-11.116, 4.888, 20.143], [-10.057, 9.419, 20.164], [-12.159, 7.538, 20.164], [-14.322, 5.685, 20.084], [-13.225, 10.197, 20.122], [-15.381, 8.336, 20.103], [-6.322, 3.68, 22.507], [-5.257, 8.208, 22.507], [-7.388, 6.344, 22.507], [-9.519, 4.479, 22.507], [-8.453, 9.008, 22.507], [-10.584, 7.143, 22.507], [-12.716, 5.278, 22.507], [-11.65, 9.807, 22.507], [-13.781, 7.942, 22.507], [-15.912, 6.077, 22.507], [-14.847, 10.606, 22.507], [-4.191, 5.544, 22.507], [-4.724, 3.28, 24.837], [-3.658, 7.809, 24.837], [-5.789, 5.944, 24.837], [-7.92, 4.079, 24.837], [-6.855, 8.608, 24.837], [-8.986, 6.743, 24.837], [-11.117, 4.878, 24.837], [-10.052, 9.407, 24.837], [-12.183, 7.542, 24.837], [-14.314, 5.678, 24.837], [-13.248, 10.206, 24.837], [-15.38, 8.342, 24.837]]}, "structure_relaxed_by_DFT": {"cell_angstrom": [[3.197, 6.393, 0.0], [-12.787, 3.197, 0.0], [0.0, 0.0, 30.337]], "elements": ["Si", "Si", "Si", "Si", "Si", "Si", "Si", "Si", "Si", "Mo", "Mo", "Mo", "Mo", "Mo", "Mo", "Mo", "Mo", "Mo", "Si", "Si", "Si", "Si", "Si", "Si", "Si", "Si", "Si", "Si", "Si", "Si", "Si", "Si", "Si", "Si", "Si", "Si", "Mo", "Mo", "Mo", "Mo", "Mo", "Mo", "Mo", "Mo", "Mo", "Si", "Si", "Si", "Si", "Si", "Si", "Si", "Si", "Si", "Si", "Si", "Si", "Si", "Si", "Si", "Si", "Si", "Si", "Mo", "Mo", "Mo", "Mo", "Mo", "Mo", "Mo", "Mo", "Mo", "Si", "Si", "Si", "Si", "Si", "Si", "Si", "Si", "Si", "Ta", "Ta", "Ta", "Ta", "Ta", "Ta", "Ta", "Ta", "Ta", "Ta", "Ta", "Ta", "Ta", "Ta", "Ta", "Ta", "Ta", "Ta", "Ta", "Ta", "Ta", "Ta", "Ta", "Ta", "Ta", "Ta", "Ta", "Ta", "Ta", "Ta", "Ta", "Ta", "Ta", "Ta", "Ta", "Ta", "Ta", "Ta", "Ta", "Ta", "Ta", "Ta", "Ta", "Ta", "Ta", "Ta", "Ta", "Ta"], "positions_angstrom": [[-7.992, 4.795, 5.5], [-7.992, 7.992, 5.5], [-4.795, 4.795, 5.5], [-4.795, 7.992, 5.5], [-1.598, 4.795, 5.5], [-4.795, 1.599, 5.5], [-11.188, 4.795, 5.5], [1.598, 4.795, 5.5], [-1.598, 1.599, 5.5], [-9.59, 3.197, 6.724], [-9.59, 6.394, 6.724], [-6.393, 3.197, 6.724], [-6.393, 6.394, 6.724], [-3.197, 3.197, 6.724], [-3.197, 6.394, 6.724], [0.0, 0.0, 6.724], [0.0, 3.197, 6.724], [0.0, 6.394, 6.724], [-7.992, 4.795, 8.0], [-7.992, 7.992, 8.0], [-4.795, 4.795, 8.0], [-4.795, 7.992, 8.0], [-1.598, 4.795, 8.0], [-4.795, 1.599, 8.0], [-11.188, 4.795, 8.0], [1.599, 4.795, 8.0], [-1.598, 1.599, 8.0], [-9.59, 3.197, 9.302], [-9.59, 6.394, 9.302], [-6.393, 3.197, 9.302], [-6.393, 6.394, 9.302], [-3.196, 3.197, 9.302], [-3.196, 6.394, 9.302], [0.0, 0.0, 9.302], [0.0, 3.197, 9.302], [0.0, 6.394, 9.302], [-7.992, 4.795, 10.603], [-7.992, 7.992, 10.603], [-4.795, 4.795, 10.603], [-4.795, 7.992, 10.603], [-1.598, 4.795, 10.603], [-4.795, 1.598, 10.603], [-11.188, 4.795, 10.603], [1.598, 4.795, 10.603], [-1.598, 1.598, 10.603], [-9.587, 3.207, 11.927], [-9.606, 6.393, 11.933], [-6.398, 3.197, 11.843], [-6.398, 6.401, 11.91], [-3.189, 3.201, 11.841], [-3.196, 6.397, 11.871], [-12.776, 3.193, 11.933], [-0.001, 3.188, 11.92], [0.002, 6.387, 11.908], [-7.994, 4.844, 13.233], [-7.987, 7.988, 13.283], [-4.777, 4.836, 13.147], [-4.827, 8.001, 13.228], [-1.56, 4.803, 13.225], [-4.805, 1.571, 13.153], [-11.199, 4.781, 13.296], [1.603, 4.805, 13.284], [-1.605, 1.543, 13.235], [-9.565, 3.197, 14.582], [-9.576, 6.377, 14.598], [-6.381, 3.231, 14.336], [-6.313, 6.384, 14.592], [-3.193, 3.181, 14.331], [-3.193, 6.402, 14.442], [-12.819, 3.196, 14.656], [-0.029, 3.189, 14.52], [-0.083, 6.426, 14.624], [-7.859, 4.628, 15.753], [-7.905, 7.923, 15.758], [-4.757, 4.524, 15.654], [-4.275, 8.036, 15.845], [-2.122, 4.772, 15.862], [-4.806, 1.93, 15.669], [-11.159, 4.832, 15.838], [1.386, 4.789, 15.774], [-1.678, 1.803, 15.75], [-6.318, 3.566, 17.637], [-5.518, 8.269, 17.875], [-7.441, 6.303, 17.749], [-9.493, 4.489, 17.788], [-8.468, 9.159, 17.848], [-10.394, 7.066, 17.83], [-12.741, 5.283, 17.766], [-11.546, 9.762, 17.734], [-13.518, 7.836, 17.812], [-15.946, 6.079, 17.641], [-14.773, 10.345, 17.771], [-4.31, 5.692, 17.761], [-4.717, 3.244, 20.034], [-3.647, 7.772, 20.114], [-5.798, 5.918, 20.12], [-7.888, 4.04, 20.1], [-6.862, 8.607, 20.175], [-8.96, 6.734, 20.144], [-11.107, 4.874, 20.141], [-10.061, 9.405, 20.147], [-12.154, 7.522, 20.147], [-14.332, 5.676, 20.078], [-13.215, 10.18, 20.108], [-15.382, 8.323, 20.106], [-6.314, 3.662, 22.43], [-5.248, 8.191, 22.43], [-7.38, 6.326, 22.43], [-9.511, 4.461, 22.43], [-8.445, 8.99, 22.43], [-10.576, 7.125, 22.43], [-12.707, 5.26, 22.43], [-11.642, 9.789, 22.43], [-13.773, 7.924, 22.43], [-15.904, 6.06, 22.43], [-14.838, 10.588, 22.43], [-4.183, 5.527, 22.43], [-4.716, 3.262, 24.76], [-3.65, 7.791, 24.76], [-5.781, 5.926, 24.76], [-7.912, 4.062, 24.76], [-6.847, 8.59, 24.76], [-8.978, 6.726, 24.76], [-11.109, 4.861, 24.76], [-10.044, 9.39, 24.76], [-12.175, 7.525, 24.76], [-14.306, 5.66, 24.76], [-13.24, 10.189, 24.76], [-15.371, 8.324, 24.76]]}, "notes_on_the_results": {"warnings": ["By PET-MAD's energies of known phases, these two would react, by 0.34 eV an atom. This is their contact before any new phase has grown."]}, "run_times": ["search of a film's placings with PET-MAD (129 atoms): 64 s on 16 vCPUs (Intel Xeon).", "r²SCAN+rVV10 relaxation of a slab, 5 runs (48 to 129 atoms): 29 to 280 s each on 16 vCPUs (AMD EPYC)."]}